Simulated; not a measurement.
{"formula": "C14H12N2O4S", "space_group": "P2_1", "property": "effective masses", "method": {"name": "r²SCAN+rVV10 without spin–orbit coupling or phonons, as the bare bands' conductivity masses, averaged over each edge's carriers at 300 K", "program": "The DFT code and BoltzTraP2 26.3.1"}, "notes": ["A carrier's mass is the harmonic mean over directions.", "The distance to the next band is the least at one k-point, among the states within 0.1 eV of the edge.", "A density-of-states mass gives the effective density of states at 300 K, and can lie under the conductivity mass where a band isn't parabolic.", "Values are capped at 50 mₑ. A heavier mass is only rough, and the interpolation's noise can make it far too light.", "Coordinates of k are in the reciprocal axes of the conventional cell.", "The remaining notes are on the crystal's structure and ground state.", "In a crystal of molecules, the gap in r²SCAN+rVV10 was typically 35 to 45% narrower than by G₀W₀ in our tests."], "structure": {"cell": {"a": 6.658, "b": 7.257, "c": 13.542, "beta": 96.06}, "sites": [["C", "2a", 0.0291, 0, 0.0175], ["C", "2a", 0.1718, 0.1995, 0.6422], ["C", "2a", 0.1979, 0.3865, 0.661], ["C", "2a", 0.203, 0.9227, 0.082], ["C", "2a", 0.2041, 0.0778, 0.7212], ["C", "2a", 0.2486, 0.9713, 0.1881], ["C", "2a", 0.2479, 0.4577, 0.7551], ["C", "2a", 0.2646, 0.1478, 0.8156], ["C", "2a", 0.2667, 0.829, 0.2576], ["C", "2a", 0.2724, 0.1537, 0.2199], ["C", "2a", 0.2849, 0.336, 0.8338], ["C", "2a", 0.3069, 0.868, 0.3583], ["C", "2a", 0.3144, 0.1925, 0.3204], ["C", "2a", 0.3314, 0.0499, 0.3897], ["H", "2a", 0.0433, 0.4132, 0.0409], ["H", "2a", 0.0655, 0.6015, 0.9513], ["H", "2a", 0.124, 0.1514, 0.568], ["H", "2a", 0.1846, 0.9311, 0.7093], ["H", "2a", 0.2486, 0.7848, 0.0625], ["H", "2a", 0.2499, 0.6871, 0.2325], ["H", "2a", 0.2645, 0.2636, 0.1655], ["H", "2a", 0.2648, 0.6042, 0.7665], ["H", "2a", 0.3176, 0.7568, 0.4121], ["H", "2a", 0.3341, 0.3339, 0.3452], ["H", "2a", 0.3327, 0.3871, 0.9078], ["H", "2a", 0.3656, 0.081, 0.468], ["O", "2a", 0.1692, 0.4484, 0.4932], ["O", "2a", 0.1718, 0.68, 0.594], ["O", "2a", 0.2703, 0.8094, 0.8801], ["O", "2a", 0.4415, 0.5126, 0.0635], ["N", "2a", 0.1769, 0.5145, 0.5769], ["N", "2a", 0.2341, 0.0683, 0.007], ["S", "2a", 0.3442, 0.9897, 0.9108]], "relaxed_in": "r²SCAN+rVV10", "starting_structure": "a measured one from the Crystallography Open Database"}, "values": {"electron_mass_mₑ": 8.5, "electron_masses_by_direction_mₑ": {"along b": 2.9, "at 6° from the normal to the ab plane": "over 50", "at 6° from a": "over 50"}, "electron_density_of_states_mass_mₑ": 8.4, "effective_density_of_conduction_states_at_300_K_per_cm3": 6.1e+20, "conduction_bottom_at": "zone-boundary point k = (0, 0, 0.5)", "distance_to_the_next_conduction_band_eV": 0.1, "hole_mass_mₑ": 10, "hole_masses_by_direction_mₑ": {"along a": 4.0, "along b": 24, "normal to the ab plane": "over 50"}, "hole_density_of_states_mass_mₑ": 7.8, "effective_density_of_valence_states_at_300_K_per_cm3": 5.5e+20, "valence_top_at": "Γ", "distance_to_the_next_valence_band_eV": 0.0}, "ground_state": {"method": "r²SCAN+rVV10", "program": "dft", "energy_above_hull_meV_per_atom": 372, "magnetic_order": "none"}, "notes_on_the_results": {"notes": ["Electrons, whose edge lies at the zone-boundary point k = (0, 0, 0.5): 2.93 mₑ along b, 97 at 6° from the normal to the ab plane and 420 at 6° from a, with a harmonic mean of 8.47. Their density-of-states mass, with all bands and valleys, is 8.38 mₑ. At the edge's own wavevector, the next band lies 0.27 eV higher. Among the states within 0.1 eV of the edge, that vertical distance falls to about 0.10 eV.", "Holes, whose edge lies at Γ: 4.03 mₑ along a, 23.5 along b and 95 normal to the ab plane, with a harmonic mean of 9.97. Their density-of-states mass, with all bands and valleys, is 7.82 mₑ. At the edge's own wavevector, the next band lies 0.09 eV lower. Among the states within 0.1 eV of the edge, that vertical distance falls to zero."], "on_the_method": {"known_error": "We have no test on crystals of molecules or on bands as narrow as its electrons' and holes', whose masses depend strongly on the functional, and whose real carriers often hop as small polarons."}}, "run_times": {"this_property": ["r²SCAN+rVV10 single point with band energies, 5 runs (66 atoms, 18 k-points): from 8 s (bands at 1 k-point) to 3.2 min (bands at 320 k-points) on 16 vCPUs, summing to 9.0 min.", "BoltzTraP2, band interpolation and Boltzmann transport (66 atoms, 6 bands, 208 irreducible k-points): 2 s on 4 vCPUs (AMD EPYC).", "Together these used 2.4 vCPU-hours."]}}